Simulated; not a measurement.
{"formula": "Ba2Au6ZnBi", "space_group": "C2/m", "property": "Mössbauer parameters", "of": {"nucleus": "197Au"}, "method": {"name": "r²SCAN", "program": "dft", "known_error": "Those of linear gold(I) were 11 to 38% too small, and those of square-planar gold(III) up to 1.9 mm/s off, most of all where the measured one is near zero."}, "notes": ["Spin–orbit coupling is left out, which can move the gradients at and beside Au and Bi. In our tests it moved some heavy elements' by next to nothing, and Bi's in Bi₂Se₃ by over half.", "The line was fitted to shifts from −1.47 to +2.45 mm/s, so one outside that range may be further off."], "structure": {"cell": {"a": 13.564, "b": 5.59, "c": 9.54, "beta": 133.45}, "sites": [["Ba", "4i", 0.2433, 0, 0.7038], ["Au", "4i", 0.2444, 0, 0.087], ["Au", "8j", 0.0062, 0.2523, 0.7819], ["Zn", "2a", 0, 0, 0], ["Bi", "2d", 0, 0.5, 0.5]], "relaxed_in": "r²SCAN", "starting_structure": "a calculated one from the Alexandria database"}, "values": {"sites": {"Au1": {"isomer_shift_mm_per_s": null, "quadrupole_splitting_mm_per_s": -2.11, "Vzz_1e21_V_per_m2": -19.9, "asymmetry": 0.03, "Vzz_axis": "at 37° to its shortest bond (to Zn)"}, "Au2": {"isomer_shift_mm_per_s": null, "quadrupole_splitting_mm_per_s": -2.29, "Vzz_1e21_V_per_m2": -21.6, "asymmetry": 0.01, "Vzz_axis": "at 41° to its shortest bond (to Zn)"}}}, "ground_state": {"method": "r²SCAN", "program": "dft", "energy_above_hull_meV_per_atom": 121, "magnetic_order": "none"}, "notes_on_the_results": {"notes": ["The parameters are for atoms at rest. Velocities are for the γ ray of 77.3 keV. The splitting has the sign of eQVzz, for the ground level's tabulated quadrupole moment Q of +547 mb (Stone, IAEA, INDC(NDS)-0833, 2021). A site's number counts its element's sites in the structure's order.", "At Au1 the isomer shift comes out as +3.65 mm/s.", "At Au2 the isomer shift comes out as +3.32 mm/s.", "By Löwdin's projections in the DFT code, Au1's d orbitals hold 9.76 electrons, and dxy + dx²−y² − (dxz + dyz)/2 − dz² is +0.03, with z along the axis of Vzz; Au2's d orbitals hold 9.73 electrons, and dxy + dx²−y² − (dxz + dyz)/2 − dz² is +0.05, with z along the axis of Vzz. These counts move charge from anions to cations, so they compare only between sites with like neighbours, and to about 0.03 electron. A positive imbalance makes Vzz more positive, but uneven p orbitals, which aren't counted, often outweigh it.", "The isomer shift is against a source in Pt, from the density at the nucleus by a straight line that is fitted to the measured shifts of 12 sites. It misses those by nearly a fifth of their range, so the shift isn't given as a value."]}, "run_times": {"this_property": ["r²SCAN single point with electric field gradients (10 atoms, 1,440 k-points): 2.0 min on 16 vCPUs (Intel Xeon).", "r²SCAN single point with electric field gradients on a coarser k-mesh as a check (10 atoms, 768 k-points): 72 s on 16 vCPUs (Intel Xeon).", "r²SCAN single point (10 atoms, 360 k-points): 27 s on 16 vCPUs (Intel Xeon).", "Together these used 58 vCPU-minutes."]}}